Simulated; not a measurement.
{"material": "GaN with Si on 18.8% of the cation sites and compensating vacancies on 6.25% of the cation sites, stress-free", "wanted": "its permittivity, stiffness and piezoelectric constants", "series": ["Wurtzites with 9 Si on cation sites and 3 cation vacancies, in a cell of 48 formula units, stress-free: the host changes", "GaN with 9 X on cation sites and 3 cation vacancies, in a cell of 48 formula units, stress-free: the element X changes", "GaN with 3n Si on cation sites and n cation vacancies, in a cell of 48 formula units, stress-free: the number n changes"], "method": "Plane-wave PAW DFT in our DFT code, at 0 K, in a neutral periodic cell of 48 formula units, Ga36Si9N48, with a smooth cutoff centred at 570 eV (510 in HSE06). Structures were searched with the learned potential PET-MAD, and relaxed on the forces of r²SCAN+rVV10. The cations are in one fixed quasi-random arrangement. Vacancies and guest anions are on the lowest sites that a search of the stress-free phase found. The cell's a and c are relaxed, and it keeps its hexagonal shape. Values in r²SCAN, PBEsol, LDA and HSE06 are each relaxed again in that functional, on its own lattice. Gaps are between the last filled and the first empty level on four k-points that include Γ, after a search for lower electronic states. Optical permittivities and Born charges are by perturbation theory, on k-points that our DFT code refines. The ions' harmonic response, the stiffness and the Berry phases are by finite differences on a shifted 2×2×2 k-mesh, and in HSE06 on those four points.", "definitions": "Permittivities are relative and at fixed strain, stiffnesses are at fixed field, and piezoelectric constants are the proper ones. All are those of one domain, with no part from moving walls, hopping defects or a change of phase. Axis 3 is c, from a cation to the anion that it bonds along c, and the tensors are averaged about it. d33f = e33/C33 and e31f = e31 − e33·C13/C33 are a clamped film's, kt² = e33²/(e33² + ε₀·ε33·C33), and the sound speed is the longitudinal one at open circuit. The effective polar frequency is that at which one vibration with all the Born charges' strength would give the ions' part of the permittivity. The shifts are means along axis 3, for a field or a strain along it, and linearity is tested only there. Coordinations are Hoppe's effective ones.", "known_errors": ["Mean errors of r²SCAN+rVV10 against measurements at room temperature, with marks that were set beforehand: undoped wurtzites' stiffness, 5% on 15 values (mark 10%); undoped wurtzites' piezoelectric constants, 17% on 6 values (mark 20%); undoped wurtzites' static permittivity, 8% on 5 values (mark 15%); d33 in wurtzite alloys other than AlScN, 57% on 4 values (mark 30%), which misses; their gain in d33, 37% on 6 changes with doping (mark 50%); wurtzites' optical permittivity, 12% on 11 values (mark 10%) and 37% on 5 changes with doping (mark 50%), which misses.", "For GaN alone, the sizes were off by these amounts: static permittivity +0 to +1% (2 values); stiffness −2 to +5% (5 values); optical permittivity +1% (1 value).", "Most alloys' measured values are films' or resonators', and laboratories differ by up to about half, so that error may not all be the method's. Strained films, GaN's piezoelectric constants and hosts other than AlN, GaN and ZnO weren't checked against measurements.", "Against denser k-meshes, in three alloys, the semilocal permittivities, stiffnesses and e33 moved by 0.2% at most, and the shears' e by under 2%.", "In 8 polar cells VASP, along our DFT code's patterns of shifts, differed on average by 12.6% in the ions' part of ε33, 1.2% in e33 and 0.3% in C33.", "In 12 nitride alloys, the standard deviation between two or three quasi-random arrangements was 0 to 8% in e33, 1 to 12% in d33f and 0 to 5% in ε33."], "phases": {"wurtzite": {"static_permittivity_33": {"r²SCAN+rVV10": 10.49, "r²SCAN": 10.56, "PBEsol": 11.12, "LDA": 10.71, "HSE06": 10.29}, "static_permittivity_11": {"r²SCAN+rVV10": 9.41, "r²SCAN": 9.45, "PBEsol": 9.97, "LDA": 9.63, "HSE06": 9.17}, "optical_permittivity_33": {"r²SCAN+rVV10": 5.19, "r²SCAN": 5.18, "PBEsol": 5.63, "LDA": 5.48, "HSE06": 4.93}, "optical_permittivity_11": {"r²SCAN+rVV10": 5.05, "r²SCAN": 5.04, "PBEsol": 5.47, "LDA": 5.33, "HSE06": 4.81}, "e33_C_per_m2": {"r²SCAN+rVV10": 0.83, "r²SCAN": 0.76, "PBEsol": 0.8, "LDA": 0.86, "HSE06": 0.79}, "e31_C_per_m2": {"r²SCAN+rVV10": -0.43, "r²SCAN": -0.4, "PBEsol": -0.43, "LDA": -0.46, "HSE06": -0.41}, "e15_C_per_m2": {"r²SCAN+rVV10": -0.3, "r²SCAN": -0.27, "PBEsol": -0.29, "LDA": -0.32, "HSE06": -0.29}, "d33_pm_per_V": {"r²SCAN+rVV10": 2.9, "r²SCAN": 2.7, "PBEsol": 3.0, "LDA": 3.1, "HSE06": 2.8}, "d31_pm_per_V": {"r²SCAN+rVV10": -1.5, "r²SCAN": -1.4, "PBEsol": -1.6, "LDA": -1.6, "HSE06": -1.4}, "d15_pm_per_V": {"r²SCAN+rVV10": -3.2, "r²SCAN": -2.9, "PBEsol": -3.3, "LDA": -3.4, "HSE06": -2.9}, "d33f_pm_per_V": {"r²SCAN+rVV10": 2.2, "r²SCAN": 2.04, "PBEsol": 2.28, "LDA": 2.3, "HSE06": 2.12}, "e31f_C_per_m2": {"r²SCAN+rVV10": -0.63, "r²SCAN": -0.58, "PBEsol": -0.63, "LDA": -0.67, "HSE06": -0.6}, "thickness_coupling_kt2_percent": {"r²SCAN+rVV10": 1.9, "r²SCAN": 1.6, "PBEsol": 1.8, "LDA": 2.1, "HSE06": 1.8}, "C33_GPa": {"r²SCAN+rVV10": 375, "r²SCAN": 372, "PBEsol": 352, "LDA": 375, "HSE06": 373}, "C11_GPa": {"r²SCAN+rVV10": 349, "r²SCAN": 346, "PBEsol": 326, "LDA": 345, "HSE06": 351}, "C12_GPa": {"r²SCAN+rVV10": 125, "r²SCAN": 121, "PBEsol": 117, "LDA": 126, "HSE06": 123}, "C13_GPa": {"r²SCAN+rVV10": 90, "r²SCAN": 87, "PBEsol": 85, "LDA": 92, "HSE06": 89}, "C44_GPa": {"r²SCAN+rVV10": 95, "r²SCAN": 96, "PBEsol": 89, "LDA": 93, "HSE06": 98}, "sound_speed_along_c_km_per_s": {"r²SCAN+rVV10": 8.34, "r²SCAN": 8.32, "PBEsol": 8.1, "LDA": 8.26, "HSE06": 8.34}, "gap_eV": {"r²SCAN+rVV10": 2.14, "r²SCAN": 2.12, "PBEsol": 1.63, "LDA": 1.85, "HSE06": 3.04}, "lattice_constants_A": {"r²SCAN+rVV10": [3.128, 5.102], "r²SCAN": [3.134, 5.112], "PBEsol": [3.134, 5.114], "LDA": [3.107, 5.072], "HSE06": [3.135, 5.106]}, "what_explains_them_in_r²SCAN+rVV10": {"c_over_a": 1.631, "mean_u": 0.377, "least_and_most_buckling_of_a_column_A": [0.44, 0.81], "volume_per_cation_site_A3": 21.61, "density_g_per_cm3": 5.5, "by_element": {"Ga": {"coordination": 3.9, "bond_A": 1.935, "bader_charge_e": 1.68, "born_charge_11_33_e": [2.65, 2.79], "shift_against_N_pm_per_MV_per_cm": 0.26, "shift_against_N_pm_per_percent_of_strain": 0.89}, "Si": {"coordination": 3.8, "bond_A": 1.754, "bader_charge_e": 3.15, "born_charge_11_33_e": [3.15, 3.18], "shift_against_N_pm_per_MV_per_cm": 0.15, "shift_against_N_pm_per_percent_of_strain": 0.37}, "N": {"coordination": 3.6, "bond_A": 1.882, "bader_charge_e": -1.85, "born_charge_11_33_e": [-2.58, -2.69]}}, "largest_shear_stress_that_the_held_shape_leaves_GPa": 0.9, "vacancies'_and_guest_anions'_sites": [{"what": "cation vacancy", "bonded_sites": ["N", "N", "N", "N"], "nearest_dopant_A": 3.1, "nearest_vacancy_A": 4.4}, {"what": "cation vacancy", "bonded_sites": ["N", "N", "N", "N"], "nearest_dopant_A": 3.1, "nearest_vacancy_A": 4.4}, {"what": "cation vacancy", "bonded_sites": ["N", "N", "N", "N"], "nearest_dopant_A": 3.1, "nearest_vacancy_A": 5.4}], "effective_polar_frequency_11_33_per_cm": [573, 541], "ions'_part_of_the_permittivity_33": {"linear": 5.29, "between fields of ±1 MV/cm": 5.29}, "with_the_ions_clamped": {"e33_C_per_m2": -0.78, "C33_GPa": 491}, "ions'_part_of_e33_C_per_m2": {"linear": 1.6, "between strains of ±0.5%": 1.6}}}}, "changes": {"from": "GaN, stress-free", "the wurtzite phase's static permittivity along c": {"r²SCAN+rVV10": -0.05, "r²SCAN": -0.07, "PBEsol": -0.07, "LDA": 0.01, "HSE06": 0.01, "methods_agree_on_the_sign": "too close to tell"}, "the wurtzite phase's e33, in C/m²": {"r²SCAN+rVV10": 0.04, "r²SCAN": 0.03, "PBEsol": 0.05, "LDA": 0.05, "HSE06": 0.02, "methods_agree_on_the_sign": "yes"}, "the wurtzite phase's d33 with its plane clamped, in pm/V": {"r²SCAN+rVV10": 0.24, "r²SCAN": 0.22, "PBEsol": 0.32, "LDA": 0.32, "HSE06": 0.2, "methods_agree_on_the_sign": "yes"}, "the wurtzite phase's thickness coupling kt², in %": {"r²SCAN+rVV10": 0.3, "r²SCAN": 0.2, "PBEsol": 0.3, "LDA": 0.4, "HSE06": 0.2, "methods_agree_on_the_sign": "yes"}, "the wurtzite phase's C33, in GPa": {"r²SCAN+rVV10": -29, "r²SCAN": -27, "PBEsol": -30, "LDA": -34, "HSE06": -28, "methods_agree_on_the_sign": "yes"}}, "r²SCAN+rVV10_structure_of_the_wurtzite_phase": {"cell_A": [[9.383, 0.0, 0.0], [0.0, 10.834, 0.0], [0.0, 0.0, 10.203]], "fractional_positions": {"Ga": "0.0074 0.9937 0.0031; 0.1669 0.2482 0.0042; 0.0007 0.1636 0.2511; 0.1656 0.4186 0.2549; 0.0024 0.9978 0.5000; 0.1688 0.2492 0.5004; 0.9994 0.1634 0.7525; 0.1622 0.4179 0.7503; 0.9966 0.5054 0.9986; 0.0038 0.6693 0.2459; 0.1829 0.9116 0.2432; 0.9939 0.5035 0.4992; 0.1724 0.7474 0.4937; 0.0006 0.6676 0.7576; 0.1716 0.9115 0.7553; 0.4996 0.2499 0.0008; 0.3385 0.1610 0.2498; 0.5030 0.4224 0.2576; 0.5008 0.2539 0.5012; 0.3319 0.1671 0.7518; 0.3271 0.5089 0.9965; 0.4897 0.7516 0.0055; 0.5022 0.7507 0.4893; 0.4974 0.9165 0.7464; 0.8330 0.2496 0.0031; 0.6648 0.1669 0.2482; 0.6592 0.9983 0.4943; 0.8327 0.2538 0.4964; 0.6667 0.1678 0.7498; 0.8267 0.4178 0.7484; 0.6653 0.5043 0.9962; 0.8311 0.7493 0.9993; 0.8256 0.9159 0.2484; 0.8282 0.7476 0.4961; 0.6623 0.6625 0.7495; 0.8291 0.9154 0.7494", "Si": "0.3313 0.0026 0.0023; 0.3370 0.9974 0.5007; 0.5039 0.4206 0.7505; 0.3371 0.6614 0.2494; 0.3396 0.4967 0.4975; 0.3388 0.6671 0.7491; 0.6667 0.0029 0.0042; 0.8379 0.4185 0.2547; 0.6639 0.6662 0.2535", "N": "0.0033 0.9923 0.1925; 0.1688 0.2525 0.1944; 0.0027 0.1652 0.4401; 0.1787 0.4248 0.4494; 0.0018 0.9939 0.6908; 0.1668 0.2510 0.6900; 0.9987 0.1651 0.9425; 0.1654 0.4157 0.9390; 0.9900 0.4958 0.1922; 0.1862 0.7398 0.2133; 0.0009 0.6704 0.4378; 0.1830 0.9212 0.4439; 0.9969 0.5007 0.6874; 0.1837 0.7394 0.6874; 0.9917 0.6675 0.9398; 0.1847 0.9348 0.9356; 0.3255 0.0086 0.1671; 0.5003 0.2575 0.1885; 0.3349 0.1522 0.4445; 0.4753 0.4137 0.4393; 0.3322 0.0035 0.6764; 0.4972 0.2651 0.6957; 0.3368 0.1583 0.9411; 0.4941 0.4143 0.9270; 0.3304 0.5082 0.1888; 0.4991 0.7144 0.1911; 0.3381 0.6481 0.4307; 0.4843 0.9209 0.4545; 0.3453 0.5056 0.6808; 0.4883 0.7449 0.6860; 0.3490 0.6603 0.9126; 0.4995 0.9307 0.9459; 0.6828 0.0120 0.1682; 0.8335 0.2651 0.1930; 0.6644 0.1682 0.4376; 0.8517 0.4099 0.4189; 0.6631 0.0017 0.6875; 0.8335 0.2492 0.6871; 0.6654 0.1561 0.9410; 0.8294 0.4141 0.9394; 0.6821 0.5040 0.1971; 0.8189 0.7428 0.1911; 0.6652 0.6801 0.4181; 0.8325 0.9192 0.4375; 0.6524 0.4941 0.7049; 0.8295 0.7483 0.6863; 0.6598 0.6727 0.9398; 0.8187 0.9233 0.9415"}}, "run_times": ["one phase's search with PET-MAD, and its r²SCAN+rVV10 relaxations in our DFT code, 2 runs (93 atoms): 656 to 1,205 s each on 8 vCPUs (AMD EPYC).", "r²SCAN+rVV10 relaxations and responses to fields and strains, for 1 phase, in our DFT code (93 atoms): 92 s on one H200.", "the phases relaxed again in r²SCAN, in our DFT code, with steps from PET-MAD (93 atoms): 94 s on 8 vCPUs (AMD EPYC).", "r²SCAN relaxations and responses to fields and strains, for 1 phase, in our DFT code (93 atoms): 62 s on one H200.", "the phases relaxed again in PBEsol, in our DFT code, with steps from PET-MAD (93 atoms): 34 s on 8 vCPUs (AMD EPYC).", "PBEsol relaxations and responses to fields and strains, for 1 phase, in our DFT code (93 atoms): 56 s on one H200.", "the phases relaxed again in LDA, in our DFT code, with steps from PET-MAD (93 atoms): 47 s on 8 vCPUs (AMD EPYC).", "LDA relaxations and responses to fields and strains, for 1 phase, in our DFT code (93 atoms): 54 s on one H200.", "HSE06 relaxations and responses to fields and strains, for 1 phase, in our DFT code (93 atoms): 180 s on one H200."]}